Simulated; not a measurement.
{"material": "YRh₂ on H-terminated diamond(001)", "family": "contacts to diamond", "design": {"semiconductor": "diamond", "face": "(001)", "contact": "YRh2", "termination": "H"}, "name": "YRh₂ on H-terminated diamond(001)", "semiconductor": "diamond", "semiconductor_face": "(001)", "contact": "YRh2", "contact_structure": "relaxed from COD 1537870", "contact_space_group": "Fd-3m", "spin": "none, so any magnetic order is left out", "terminating_element": "H", "segregated_element": null, "method": "Periodic cells of alternating semiconductor and contact, each with two interfaces and its own orientation of the contact, which takes the strain. The learned potential PET-MAD chose each cell's endings and arrangement. Our DFT code then relaxed all but the semiconductor's middle in r²SCAN (PAW, 480 eV). A barrier joins r²SCAN's Fermi level to the bulk's HSE06 band edges through the electrostatic potential in that middle, with spin–orbit coupling in the valence edge. It and the interface energy are means of the cell's two interfaces. The interface energy is against the bulk semiconductor and the strained contact, whose strain energy is the learned potential's, at the chemical potentials given, which are in the middle of any range that is left free, and against the pure element for any added atoms. That with no reservoir has each cell at the potentials that favour it least, of those that the two crystals allow. A relaxation has settled once its forces are under 0.12 eV/Å and the next step promises under 0.03 eV, or once they are under 0.35 eV/Å and two steps have gained under 0.03 eV.", "check_against_measurements": {"summary": "This method failed its comparison with measurements on such contacts. Against published hole barriers of 38 contacts on bare or terminated diamond, it was 0.62 eV off (root mean square), and 0.31 eV too high on average. The difference between two contacts or terminations was 0.66 eV off, which ties with the 0.67 eV of predicting none. Compounds and interface energies are unchecked. That comparison came before terminated faces were made to keep their order, and a rerun of most of those cases was no better. The calculated gap is 5.30 eV, against a measured 5.47 (as quoted by Baumann and Nemanich, Journal of Applied Physics 83, 2072, 1998). So these values are this method's, and aren't known to be a real contact's.", "properties": {}}, "notes": ["every interface is clean and at 0 K; the search lets the outer 3 to 4 Å of each crystal mix, which for a reactive metal can take up most or all of the contact, as that may be only 11 Å thick", "the search is short and can miss the lowest arrangement, and the barriers have no image lowering or band bending", "the k-mesh is shifted to leave out the zone's centre, so states at a band's very edge aren't sampled; a negative barrier means that the Fermi level lies in the band, and its size is rough", "VASP supplied the band edges' small steps from the k-mesh to the true extrema, and the spin–orbit shift", "each face has one terminating atom for each of its outer atoms, and the search favoured arrangements that keep that layer on it under the contact"], "electron_barrier_eV": 3.39, "hole_barrier_eV": 1.91, "hse06_band_gap_eV": 5.3, "interface_energy_J_per_m2": 1.9, "interface_energy_with_no_reservoir_J_per_m2": 2.21, "values_are": "means over the cells", "cells_without_a_result": 0, "barrier_standard_error_eV": 0.37, "barrier_standard_error_is": "from these cells' scatter", "chemical_potentials_against_the_elements_eV": {"C": 0.0, "Y": -1.18, "Rh": -0.59}, "cells": [{"contact_face": "(110)", "contact_strains_percent": [0.7, -5.0], "area_angstrom2": 38.0, "formula": "C132H12Rh22Y12", "electron_barrier_eV": 3.76, "hole_barrier_eV": 1.54, "interface_energy_J_per_m2": 1.95, "k_mesh": [6, 4, 1], "largest_force_eV_per_angstrom": 0.278, "relaxation_settled": true, "thickest_mixed_layer_angstrom": 0.0, "contact_atoms": 34, "contact_atoms_over_3.6_angstrom_from_the_semiconductors": 34, "structure_from_the_learned_potential": {"lattice_angstrom": [[5.035, 0.0, 0.0], [0.0, 7.553, 0.0], [0.068, 2.32, 39.015]], "species": ["Y", "Y", "Rh", "Rh", "Rh", "Rh", "Rh", "Rh", "Y", "Y", "H", "H", "H", "H", "H", "H", "C", "C", "C", "C", "C", "C", "C", "C", "C", "C", "C", "C", "C", "C", "C", "C", "C", "C", "C", "C", "C", "C", "C", "C", "C", "C", "C", "C", "C", "C", "C", "C", "C", "C", "C", "C", "C", "C", "C", "C", "C", "C", "C", "C", "C", "C", "C", "C", "C", "C", "C", "C", "C", "C", "C", "C", "C", "C", "C", "C", "C", "C", "C", "C", "C", "C", "C", "C", "C", "C", "C", "C", "C", "C", "C", "C", "C", "C", "C", "C", "C", "C", "C", "C", "C", "C", "C", "C", "C", "C", "C", "C", "C", "C", "C", "C", "C", "C", "C", "C", "C", "C", "C", "C", "C", "C", "C", "C", "C", "C", "C", "C", "C", "C", "C", "C", "C", "C", "C", "C", "C", "C", "C", "C", "C", "C", "C", "C", "C", "C", "C", "C", "H", "H", "H", "H", "H", "H", "Y", "Y", "Rh", "Rh", "Rh", "Rh", "Rh", "Rh", "Y", "Y", "Rh", "Rh", "Rh", "Y", "Y", "Rh", "Rh", "Rh", "Rh", "Y", "Y", "Rh", "Rh", "Rh"], "cartesian_positions_angstrom": [[2.476, 5.445, -15.098], [4.993, 7.388, -15.085], [3.738, 2.625, -14.974], [1.215, 2.628, -14.956], [4.989, 4.483, -13.613], [2.482, 0.788, -13.587], [1.222, 6.401, -12.5], [3.736, 6.405, -12.481], [2.479, 3.726, -12.445], [4.997, 1.482, -12.362], [3.808, 6.287, -9.843], [3.806, 3.792, -9.833], [1.233, 6.301, -9.847], [1.234, 3.784, -9.826], [3.77, 1.242, -9.824], [1.279, 1.24, -9.821], [0.814, 1.256, -8.82], [0.812, 6.296, -8.831], [4.231, 1.258, -8.822], [4.235, 6.293, -8.83], [4.229, 3.783, -8.815], [0.807, 3.781, -8.81], [3.872, 2.52, -8.016], [1.168, -0.008, -8.012], [3.875, 5.042, -8.012], [1.169, 5.044, -8.012], [1.166, 2.519, -8.014], [3.874, -0.006, -8.015], [2.519, 2.516, -7.204], [2.521, 0.006, -7.2], [2.524, 5.033, -7.204], [5.042, 5.035, -7.02], [0.001, 0.003, -7.022], [5.035, 2.517, -7.022], [2.519, 6.296, -6.283], [2.519, 3.774, -6.276], [2.52, 1.264, -6.277], [5.037, 6.298, -6.174], [5.038, 3.774, -6.171], [-0.0, 1.259, -6.172], [3.762, 6.293, -5.338], [1.274, 3.779, -5.338], [1.275, 6.294, -5.344], [3.765, 1.259, -5.334], [1.274, 1.259, -5.339], [3.764, 3.779, -5.338], [3.762, 5.036, -4.45], [3.764, 7.55, -4.447], [1.27, 5.039, -4.45], [1.272, -0.004, -4.448], [1.274, 2.52, -4.448], [3.764, 2.522, -4.449], [2.518, 0.0, -3.561], [2.518, 2.518, -3.561], [2.518, 5.036, -3.561], [0.0, 0.0, -3.561], [0.0, 2.518, -3.561], [0.0, 5.036, -3.561], [2.518, 1.259, -2.67], [2.518, 3.777, -2.67], [2.518, 6.294, -2.67], [0.0, 1.259, -2.67], [0.0, 3.777, -2.67], [5.036, 6.294, -2.67], [3.777, 6.294, -1.78], [3.777, 1.259, -1.78], [3.777, 3.777, -1.78], [1.259, 6.294, -1.78], [1.259, 1.259, -1.78], [1.259, 3.777, -1.78], [3.777, 7.553, -0.89], [3.777, 2.518, -0.89], [3.777, 5.036, -0.89], [1.259, 7.553, -0.89], [1.259, 2.518, -0.89], [1.259, 5.036, -0.89], [0.0, 5.036, 0.0], [0.0, 0.0, 0.0], [0.0, 2.518, 0.0], [2.518, 5.036, 0.0], [2.518, 0.0, 0.0], [2.518, 2.518, 0.0], [0.0, 6.294, 0.89], [0.0, 1.259, 0.89], [0.0, 3.777, 0.89], [2.518, 6.294, 0.89], [2.518, 1.259, 0.89], [2.518, 3.777, 0.89], [1.259, 3.777, 1.78], [1.259, 6.294, 1.78], [1.259, 1.259, 1.78], [3.777, 3.777, 1.78], [3.777, 6.294, 1.78], [3.777, 1.259, 1.78], [1.259, 5.036, 2.67], [1.259, 7.553, 2.67], [1.259, 2.518, 2.67], [3.777, 5.036, 2.67], [3.777, 7.553, 2.67], [3.777, 2.518, 2.67], [2.518, 2.518, 3.561], [2.518, 5.036, 3.561], [2.518, 0.0, 3.561], [5.036, 2.518, 3.561], [5.036, 5.036, 3.561], [5.036, 0.0, 3.561], [2.521, 3.777, 4.445], [2.517, 6.294, 4.446], [2.517, 1.26, 4.444], [0.002, 1.26, 4.453], [5.039, 3.775, 4.455], [5.037, 6.293, 4.454], [3.763, 1.257, 5.335], [3.766, 3.772, 5.34], [1.275, 3.774, 5.338], [1.274, 6.293, 5.34], [3.764, 6.291, 5.338], [1.273, 1.259, 5.338], [3.761, 7.553, 6.226], [3.763, 2.513, 6.229], [1.274, 7.553, 6.227], [1.276, 5.033, 6.225], [3.764, 5.032, 6.226], [1.277, 2.516, 6.228], [0.002, 5.034, 7.061], [5.038, 2.517, 7.066], [5.034, 7.553, 7.064], [2.519, 5.037, 7.166], [2.519, 2.519, 7.17], [2.517, 7.553, 7.17], [5.04, 6.293, 7.915], [5.037, 1.259, 7.919], [5.04, 3.776, 7.918], [2.525, 6.293, 8.096], [2.519, 1.261, 8.095], [2.522, 3.778, 8.096], [1.171, 6.29, 8.902], [1.169, 3.781, 8.904], [3.875, 6.291, 8.905], [1.169, 1.262, 8.908], [3.874, 3.782, 8.904], [3.87, 1.261, 8.907], [0.813, 2.523, 9.714], [0.811, 7.549, 9.703], [4.231, 7.553, 9.706], [4.231, 2.521, 9.71], [4.231, 5.036, 9.716], [0.811, 5.035, 9.716], [1.268, 2.537, 10.719], [3.77, 2.531, 10.713], [3.808, 7.544, 10.724], [1.228, 7.545, 10.723], [3.805, 5.036, 10.73], [1.239, 5.036, 10.729], [5.061, 2.315, 13.26], [2.545, 0.067, 13.334], [3.797, 4.948, 13.391], [1.282, 4.949, 13.398], [2.542, 3.008, 14.487], [5.055, 6.872, 14.512], [1.29, 1.165, 15.867], [3.812, 1.181, 15.872], [5.061, 3.969, 15.981], [2.543, 5.916, 15.998], [2.54, 3.059, 17.223], [5.058, 6.841, 17.23], [1.284, 4.951, 18.619], [5.06, 2.136, 18.617], [2.542, 0.215, 18.615], [3.803, 4.945, 18.618], [5.058, 6.837, 19.956], [2.542, 3.06, 19.957], [3.804, 1.175, 21.3], [2.542, 5.912, 21.3], [5.06, 3.99, 21.297], [1.285, 1.17, 21.294], [2.539, 3.065, 22.689], [5.063, 6.833, 22.686]]}, "structure_relaxed_in_r2scan": {"lattice_angstrom": [[5.035, 0.0, 0.0], [0.0, 7.553, 0.0], [0.058, 2.313, 39.199]], "species": ["Y", "Y", "Rh", "Rh", "Rh", "Rh", "Rh", "Rh", "Y", "Y", "H", "H", "H", "H", "H", "H", "C", "C", "C", "C", "C", "C", "C", "C", "C", "C", "C", "C", "C", "C", "C", "C", "C", "C", "C", "C", "C", "C", "C", "C", "C", "C", "C", "C", "C", "C", "C", "C", "C", "C", "C", "C", "C", "C", "C", "C", "C", "C", "C", "C", "C", "C", "C", "C", "C", "C", "C", "C", "C", "C", "C", "C", "C", "C", "C", "C", "C", "C", "C", "C", "C", "C", "C", "C", "C", "C", "C", "C", "C", "C", "C", "C", "C", "C", "C", "C", "C", "C", "C", "C", "C", "C", "C", "C", "C", "C", "C", "C", "C", "C", "C", "C", "C", "C", "C", "C", "C", "C", "C", "C", "C", "C", "C", "C", "C", "C", "C", "C", "C", "C", "C", "C", "C", "C", "C", "C", "C", "C", "C", "C", "C", "C", "C", "C", "C", "C", "C", "C", "H", "H", "H", "H", "H", "H", "Y", "Y", "Rh", "Rh", "Rh", "Rh", "Rh", "Rh", "Y", "Y", "Rh", "Rh", "Rh", "Y", "Y", "Rh", "Rh", "Rh", "Rh", "Y", "Y", "Rh", "Rh", "Rh"], "cartesian_positions_angstrom": [[2.484, 5.457, -15.227], [5.002, 7.382, -15.218], [3.743, 2.635, -15.122], [1.224, 2.634, -15.122], [5.003, 4.474, -13.761], [2.484, 0.803, -13.747], [1.228, 6.407, -12.66], [3.741, 6.407, -12.665], [2.485, 3.749, -12.566], [5.002, 1.478, -12.498], [3.809, 6.287, -9.849], [3.823, 3.783, -9.845], [1.233, 6.298, -9.844], [1.229, 3.793, -9.843], [3.765, 1.248, -9.826], [1.272, 1.245, -9.828], [0.814, 1.258, -8.827], [0.814, 6.296, -8.831], [4.23, 1.26, -8.828], [4.231, 6.293, -8.837], [4.234, 3.778, -8.825], [0.814, 3.781, -8.824], [3.873, 2.519, -8.023], [1.176, -0.001, -8.021], [3.872, 5.039, -8.022], [1.175, 5.04, -8.02], [1.173, 2.519, -8.022], [3.875, -0.003, -8.024], [2.524, 2.519, -7.212], [2.526, 0.001, -7.212], [2.524, 5.036, -7.212], [5.041, 5.035, -7.028], [0.007, -0.0, -7.028], [5.04, 2.52, -7.026], [2.527, 6.295, -6.285], [2.524, 3.778, -6.285], [2.526, 1.259, -6.285], [5.039, 6.294, -6.176], [5.039, 3.778, -6.173], [0.003, 1.259, -6.178], [3.769, 6.294, -5.339], [1.277, 3.777, -5.342], [1.278, 6.295, -5.345], [3.769, 1.259, -5.34], [1.277, 1.259, -5.344], [3.767, 3.776, -5.339], [3.762, 5.035, -4.45], [3.763, 7.553, -4.45], [1.273, 5.037, -4.452], [1.274, -0.0, -4.452], [1.273, 2.518, -4.452], [3.764, 2.518, -4.45], [2.518, 0.0, -3.561], [2.518, 2.518, -3.561], [2.518, 5.036, -3.561], [0.0, 0.0, -3.561], [0.0, 2.518, -3.561], [0.0, 5.036, -3.561], [2.518, 1.259, -2.67], [2.518, 3.777, -2.67], [2.518, 6.294, -2.67], [0.0, 1.259, -2.67], [0.0, 3.777, -2.67], [5.036, 6.294, -2.67], [3.777, 6.294, -1.78], [3.777, 1.259, -1.78], [3.777, 3.777, -1.78], [1.259, 6.294, -1.78], [1.259, 1.259, -1.78], [1.259, 3.777, -1.78], [3.777, 7.553, -0.89], [3.777, 2.518, -0.89], [3.777, 5.036, -0.89], [1.259, 7.553, -0.89], [1.259, 2.518, -0.89], [1.259, 5.036, -0.89], [0.0, 5.036, 0.0], [0.0, 0.0, 0.0], [0.0, 2.518, 0.0], [2.518, 5.036, 0.0], [2.518, 0.0, 0.0], [2.518, 2.518, 0.0], [0.0, 6.294, 0.89], [0.0, 1.259, 0.89], [0.0, 3.777, 0.89], [2.518, 6.294, 0.89], [2.518, 1.259, 0.89], [2.518, 3.777, 0.89], [1.259, 3.777, 1.78], [1.259, 6.294, 1.78], [1.259, 1.259, 1.78], [3.777, 3.777, 1.78], [3.777, 6.294, 1.78], [3.777, 1.259, 1.78], [1.259, 5.036, 2.67], [1.259, 7.553, 2.67], [1.259, 2.518, 2.67], [3.777, 5.036, 2.67], [3.777, 7.553, 2.67], [3.777, 2.518, 2.67], [2.518, 2.518, 3.561], [2.518, 5.036, 3.561], [2.518, 0.0, 3.561], [5.036, 2.518, 3.561], [5.036, 5.036, 3.561], [5.036, 0.0, 3.561], [2.515, 3.778, 4.444], [2.515, 6.295, 4.447], [2.516, 1.257, 4.448], [-0.001, 1.258, 4.457], [5.036, 3.776, 4.451], [5.033, 6.294, 4.455], [3.762, 1.258, 5.343], [3.763, 3.778, 5.332], [1.271, 3.775, 5.335], [1.27, 6.293, 5.34], [3.76, 6.29, 5.34], [1.271, 1.261, 5.343], [3.761, 7.55, 6.23], [3.758, 2.522, 6.225], [1.274, 7.552, 6.228], [1.275, 5.032, 6.224], [3.763, 5.03, 6.228], [1.274, 2.521, 6.228], [0.002, 5.03, 7.065], [5.033, 2.518, 7.061], [5.037, 7.55, 7.068], [2.517, 5.034, 7.174], [2.516, 2.522, 7.176], [2.517, 7.551, 7.178], [5.032, 6.289, 7.917], [5.036, 1.26, 7.913], [5.038, 3.773, 7.918], [2.517, 6.292, 8.099], [2.519, 1.261, 8.099], [2.519, 3.778, 8.102], [1.17, 6.291, 8.906], [1.172, 3.775, 8.908], [3.864, 6.288, 8.907], [1.17, 1.259, 8.905], [3.866, 3.773, 8.907], [3.868, 1.26, 8.906], [0.812, 2.516, 9.713], [0.807, 7.553, 9.701], [4.227, 7.552, 9.702], [4.224, 2.516, 9.718], [4.226, 5.031, 9.715], [0.809, 5.032, 9.714], [1.278, 2.527, 10.712], [3.756, 2.529, 10.715], [3.813, 7.54, 10.721], [1.221, 7.542, 10.72], [3.81, 5.035, 10.73], [1.229, 5.034, 10.728], [5.058, 2.325, 13.329], [2.54, 0.058, 13.398], [3.796, 4.951, 13.499], [1.283, 4.949, 13.495], [2.54, 2.997, 14.573], [5.06, 6.887, 14.588], [1.281, 1.171, 15.954], [3.8, 1.17, 15.953], [5.059, 3.976, 16.046], [2.541, 5.9, 16.056], [2.542, 3.054, 17.307], [5.059, 6.838, 17.307], [1.282, 4.946, 18.687], [5.059, 2.129, 18.668], [2.541, 0.209, 18.667], [3.8, 4.947, 18.686], [5.059, 6.836, 20.011], [2.542, 3.058, 20.011], [3.8, 1.17, 21.337], [2.542, 5.909, 21.357], [5.059, 3.988, 21.356], [1.283, 1.171, 21.336], [2.542, 3.065, 22.716], [5.06, 6.831, 22.716]]}}, {"contact_face": "(100)", "contact_strains_percent": [-5.0, -5.0], "area_angstrom2": 25.4, "formula": "C84H8Rh12Y7", "electron_barrier_eV": 3.02, "hole_barrier_eV": 2.28, "interface_energy_J_per_m2": 1.86, "k_mesh": [6, 6, 1], "largest_force_eV_per_angstrom": 0.309, "relaxation_settled": true, "thickest_mixed_layer_angstrom": 0.0, "contact_atoms": 19, "contact_atoms_over_3.6_angstrom_from_the_semiconductors": 17, "structure_from_the_learned_potential": {"lattice_angstrom": [[5.035, 0.0, 0.0], [0.0, 5.035, 0.0], [0.021, 0.022, 34.74]], "species": ["Rh", "Rh", "Y", "Rh", "Rh", "Y", "H", "H", "H", "H", "C", "C", "C", "C", "C", "C", "C", "C", "C", "C", "C", "C", "C", "C", "C", "C", "C", "C", "C", "C", "C", "C", "C", "C", "C", "C", "C", "C", "C", "C", "C", "C", "C", "C", "C", "C", "C", "C", "C", "C", "C", "C", "C", "C", "C", "C", "C", "C", "C", "C", "C", "C", "C", "C", "C", "C", "C", "C", "C", "C", "C", "C", "C", "C", "C", "C", "C", "C", "C", "C", "C", "C", "C", "C", "C", "C", "C", "C", "C", "C", "C", "C", "C", "C", "H", "H", "H", "H", "Y", "Rh", "Rh", "Y", "Rh", "Rh", "Y", "Rh", "Rh", "Y", "Rh", "Rh", "Y"], "cartesian_positions_angstrom": [[1.311, 0.001, -14.363], [3.816, 5.028, -14.274], [0.016, 2.517, -13.532], [2.513, 1.296, -12.393], [2.501, 3.736, -12.388], [0.009, -0.001, -11.414], [3.706, 1.308, -9.815], [1.332, 3.729, -9.808], [3.708, 3.726, -9.807], [1.33, 1.309, -9.811], [4.218, 1.263, -8.826], [0.818, 3.785, -8.821], [4.218, 3.778, -8.818], [0.815, 1.265, -8.823], [1.161, 2.526, -8.012], [3.868, 0.006, -8.012], [3.87, 2.517, -8.006], [1.172, 5.045, -8.017], [2.514, 2.522, -7.204], [2.516, -0.006, -7.202], [0.006, 0.002, -7.029], [0.0, 2.519, -7.023], [2.516, 3.776, -6.272], [2.519, 1.258, -6.28], [0.005, 3.779, -6.173], [5.038, 1.259, -6.175], [1.275, 1.259, -5.338], [3.765, 3.773, -5.337], [1.275, 3.777, -5.329], [3.765, 1.256, -5.34], [1.273, 0.003, -4.447], [1.272, 2.515, -4.447], [3.764, 2.513, -4.45], [3.762, 5.033, -4.45], [2.518, 2.518, -3.561], [2.518, 0.0, -3.561], [0.0, 2.518, -3.561], [0.0, 0.0, -3.561], [2.518, 3.777, -2.67], [2.518, 1.259, -2.67], [0.0, 3.777, -2.67], [0.0, 1.259, -2.67], [3.777, 1.259, -1.78], [3.777, 3.777, -1.78], [1.259, 1.259, -1.78], [1.259, 3.777, -1.78], [3.777, 2.518, -0.89], [3.777, 5.036, -0.89], [1.259, 2.518, -0.89], [1.259, 5.036, -0.89], [0.0, 0.0, 0.0], [0.0, 2.518, 0.0], [2.518, 0.0, 0.0], [2.518, 2.518, 0.0], [0.0, 1.259, 0.89], [0.0, 3.777, 0.89], [2.518, 1.259, 0.89], [2.518, 3.777, 0.89], [1.259, 3.777, 1.78], [1.259, 1.259, 1.78], [3.777, 3.777, 1.78], [3.777, 1.259, 1.78], [1.259, 0.0, 2.67], [1.259, 2.518, 2.67], [3.777, 0.0, 2.67], [3.777, 2.518, 2.67], [2.518, 2.518, 3.561], [2.518, 0.0, 3.561], [5.036, 2.518, 3.561], [5.036, 0.0, 3.561], [5.033, 1.246, 4.448], [2.516, 1.246, 4.451], [0.002, 3.789, 4.448], [2.523, 3.79, 4.447], [1.255, 1.241, 5.334], [1.262, 3.782, 5.336], [3.775, 1.241, 5.34], [3.78, 3.789, 5.336], [3.777, 2.517, 6.17], [1.257, 2.51, 6.171], [1.256, -0.003, 6.273], [3.778, -0.006, 6.279], [5.034, 2.506, 7.02], [2.518, 2.516, 7.019], [0.001, -0.007, 7.203], [2.515, -0.001, 7.197], [-0.003, 1.346, 8.013], [0.003, 3.671, 8.005], [2.524, 3.684, 8.007], [2.516, 1.348, 8.008], [3.779, 3.331, 8.821], [1.259, 1.699, 8.822], [3.771, 1.701, 8.819], [1.266, 3.331, 8.819], [3.825, 3.846, 9.809], [1.21, 1.195, 9.814], [3.822, 1.188, 9.807], [1.217, 3.842, 9.808], [2.533, 2.526, 11.443], [3.83, 0.016, 12.412], [1.233, 0.02, 12.42], [0.018, 2.529, 13.557], [2.539, 1.256, 14.355], [2.534, 3.786, 14.332], [0.02, 0.012, 15.43], [1.281, 2.53, 16.383], [3.792, 2.537, 16.379], [2.542, 0.016, 17.379], [0.018, 1.269, 18.383], [0.024, 3.795, 18.385], [2.553, 2.536, 19.334]]}, "structure_relaxed_in_r2scan": {"lattice_angstrom": [[5.035, 0.0, 0.0], [0.0, 5.035, 0.0], [0.01, -0.009, 35.571]], "species": ["Rh", "Rh", "Y", "Rh", "Rh", "Y", "H", "H", "H", "H", "C", "C", "C", "C", "C", "C", "C", "C", "C", "C", "C", "C", "C", "C", "C", "C", "C", "C", "C", "C", "C", "C", "C", "C", "C", "C", "C", "C", "C", "C", "C", "C", "C", "C", "C", "C", "C", "C", "C", "C", "C", "C", "C", "C", "C", "C", "C", "C", "C", "C", "C", "C", "C", "C", "C", "C", "C", "C", "C", "C", "C", "C", "C", "C", "C", "C", "C", "C", "C", "C", "C", "C", "C", "C", "C", "C", "C", "C", "C", "C", "C", "C", "C", "C", "H", "H", "H", "H", "Y", "Rh", "Rh", "Y", "Rh", "Rh", "Y", "Rh", "Rh", "Y", "Rh", "Rh", "Y"], "cartesian_positions_angstrom": [[1.263, 0.003, -14.822], [3.772, 5.037, -14.83], [0.003, 2.519, -13.986], [2.524, 1.295, -12.892], [2.522, 3.744, -12.893], [0.003, 0.002, -11.933], [3.757, 1.283, -9.838], [1.277, 3.754, -9.835], [3.755, 3.75, -9.833], [1.275, 1.282, -9.835], [4.221, 1.256, -8.839], [0.81, 3.779, -8.837], [4.218, 3.774, -8.833], [0.812, 1.256, -8.835], [1.16, 2.519, -8.026], [3.867, 0.0, -8.023], [3.866, 2.512, -8.022], [1.172, 5.034, -8.024], [2.511, 2.523, -7.22], [2.52, -0.0, -7.213], [0.001, -0.004, -7.036], [-0.003, 2.517, -7.032], [2.518, 3.779, -6.286], [2.515, 1.261, -6.291], [0.001, 3.777, -6.182], [5.032, 1.254, -6.186], [1.268, 1.258, -5.346], [3.766, 3.778, -5.342], [1.27, 3.777, -5.342], [3.762, 1.259, -5.346], [1.274, 0.001, -4.452], [1.273, 2.517, -4.454], [3.762, 2.517, -4.454], [3.762, 5.038, -4.452], [2.518, 2.518, -3.561], [2.518, 0.0, -3.561], [0.0, 2.518, -3.561], [0.0, 0.0, -3.561], [2.518, 3.777, -2.67], [2.518, 1.259, -2.67], [0.0, 3.777, -2.67], [0.0, 1.259, -2.67], [3.777, 1.259, -1.78], [3.777, 3.777, -1.78], [1.259, 1.259, -1.78], [1.259, 3.777, -1.78], [3.777, 2.518, -0.89], [3.777, 5.036, -0.89], [1.259, 2.518, -0.89], [1.259, 5.036, -0.89], [0.0, 0.0, 0.0], [0.0, 2.518, 0.0], [2.518, 0.0, 0.0], [2.518, 2.518, 0.0], [0.0, 1.259, 0.89], [0.0, 3.777, 0.89], [2.518, 1.259, 0.89], [2.518, 3.777, 0.89], [1.259, 3.777, 1.78], [1.259, 1.259, 1.78], [3.777, 3.777, 1.78], [3.777, 1.259, 1.78], [1.259, 0.0, 2.67], [1.259, 2.518, 2.67], [3.777, 0.0, 2.67], [3.777, 2.518, 2.67], [2.518, 2.518, 3.561], [2.518, 0.0, 3.561], [5.036, 2.518, 3.561], [5.036, 0.0, 3.561], [5.037, 1.246, 4.453], [2.516, 1.244, 4.453], [-0.002, 3.79, 4.454], [2.517, 3.792, 4.451], [1.258, 1.249, 5.345], [1.258, 3.782, 5.343], [3.777, 1.244, 5.343], [3.774, 3.782, 5.342], [3.778, 2.514, 6.183], [1.262, 2.516, 6.189], [1.265, -0.002, 6.284], [3.774, -0.005, 6.286], [5.036, 2.506, 7.036], [2.521, 2.518, 7.036], [0.003, -0.007, 7.211], [2.519, -0.003, 7.214], [-0.003, 1.339, 8.029], [0.001, 3.678, 8.022], [2.517, 3.687, 8.026], [2.518, 1.345, 8.023], [3.776, 3.324, 8.834], [1.258, 1.703, 8.834], [3.774, 1.698, 8.841], [1.259, 3.331, 8.841], [3.806, 3.798, 9.832], [1.222, 1.233, 9.833], [3.81, 1.224, 9.838], [1.226, 3.801, 9.84], [2.531, 2.512, 11.788], [3.825, -0.007, 12.747], [1.238, -0.006, 12.747], [0.014, 2.512, 13.841], [2.532, 1.25, 14.679], [2.532, 3.776, 14.681], [0.014, -0.006, 15.746], [1.271, 2.512, 16.706], [3.793, 2.512, 16.706], [2.532, -0.006, 17.71], [0.014, 1.254, 18.716], [0.014, 3.769, 18.716], [2.531, 2.511, 19.674]]}}], "notes_on_the_results": {"notes": ["the search could add or remove atoms at the chemical potentials given, as if from a reservoir, and the interface energy includes what that gained; had the two crystals been their only source, with pure elements left over, the same cells would give 2.21 J/m², or less if those elements reacted in turn"]}, "run_times": ["structure search with the learned potential PET-MAD, 2 runs (111 to 178 atoms): 771 to 1,481 s each on 16 vCPUs (AMD EPYC, Intel Xeon).", "r²SCAN relaxation in our DFT code, 2 runs (111 to 178 atoms): 299 to 319 s each on 16 vCPUs (Intel Xeon).", "r²SCAN single point in our DFT code, 2 runs (111 to 178 atoms): 222 to 480 s each on 16 vCPUs (Intel Xeon)."]}